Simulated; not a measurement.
{"formula": "SrNb5O8", "space_group": "P4/m", "property": "Raman spectrum", "method": {"name": "harmonic modes at Γ, from force constants by perturbation theory in r²SCAN", "program": "The DFT code, with our own scripts for the modes and their symmetries", "known_error": "In our tests on 8 metals, half of 23 measured Raman lines were met within 2.1%, but three were 13 to 15% off."}, "notes": ["Only a few kinds of bond are examined in naming a mode's motion, so it may also stretch others.", "The lines' areas aren't calculated.", "The k-points can move a metal's low modes far: in our tests a denser mesh raised one by half in one metal, and made a large imaginary one real in another."], "caution": "Some of these results are doubtful; see the notes after them.", "values": {"lines_allowed_by_symmetry": 15, "strongest_line_cm-1": null, "strongest_line_percent_of_area": null, "strongest_line_efficiency_1e-9_per_cm_per_sr": null, "total_efficiency_1e-9_per_cm_per_sr": null, "lines": [{"frequency_cm-1": 153, "symmetry": "Ag", "kinetic_energy_and_motion": "Nb 82%, O 18%"}, {"frequency_cm-1": 157, "symmetry": "Eg", "kinetic_energy_and_motion": "Nb 90%"}, {"frequency_cm-1": 177, "symmetry": "Bg", "kinetic_energy_and_motion": "Nb 92%"}, {"frequency_cm-1": 248, "symmetry": "Bg", "kinetic_energy_and_motion": "Nb 69%, O 31%"}, {"frequency_cm-1": 257, "symmetry": "Ag", "kinetic_energy_and_motion": "Nb 67%, O 33%"}, {"frequency_cm-1": 278, "symmetry": "Eg", "kinetic_energy_and_motion": "O 94%"}, {"frequency_cm-1": 286, "symmetry": "Ag", "kinetic_energy_and_motion": "O 61%, Nb 39%"}, {"frequency_cm-1": 350, "symmetry": "Bg", "kinetic_energy_and_motion": "O 98%"}, {"frequency_cm-1": 374, "symmetry": "Bg", "kinetic_energy_and_motion": "O 70%, Nb 30%; stretches Nb–O"}, {"frequency_cm-1": 475, "symmetry": "Ag", "kinetic_energy_and_motion": "O 95%; stretches Nb–O"}, {"frequency_cm-1": 496, "symmetry": "Eg", "kinetic_energy_and_motion": "O 95%; stretches Nb–O"}, {"frequency_cm-1": 504, "symmetry": "Bg", "kinetic_energy_and_motion": "O 96%; stretches Nb–O"}, {"frequency_cm-1": 553, "symmetry": "Ag", "kinetic_energy_and_motion": "O 94%; stretches Nb–O"}, {"frequency_cm-1": 571, "symmetry": "Bg", "kinetic_energy_and_motion": "O 97%; stretches Nb–O"}, {"frequency_cm-1": 600, "symmetry": "Ag", "kinetic_energy_and_motion": "O 99%; stretches Nb–O"}], "optical_modes_by_where_symmetry_allows_them": {"Raman": "6Ag + 6Bg + 3Eg", "infrared": "4Au + 7Eu", "neither Raman nor infrared": "3Bu"}}, "structure": {"cell": {"a": 6.564, "c": 4.105}, "sites": [["Sr", "1a", 0, 0, 0], ["Nb", "1c", 0.5, 0.5, 0], ["Nb", "4k", 0.2099, 0.3993, 0.5], ["O", "4j", 0.2015, 0.3828, 0], ["O", "4k", 0.0978, 0.7041, 0.5]], "relaxed_in": "r²SCAN", "starting_structure": "a guess, made by putting other elements into another crystal's structure, and relaxing or resizing it with learned potentials"}, "ground_state": {"method": "r²SCAN", "program": "dft", "energy_above_hull_meV_per_atom": 3, "magnetic_order": "none"}, "notes_on_the_results": {"notes": ["In r²SCAN the crystal has no gap, so any laser would be in resonance.", "A separate calculation of its harmonic spectrum, by frozen waves, found no imaginary mode at its own wavevectors."]}, "run_times": {"this_property": ["r²SCAN DFPT Γ-point phonons with their ground state (14 atoms, 504 k-points): 18 min on 16 vCPUs (Intel Xeon)."]}}